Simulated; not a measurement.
{"formula": "Y2TiPt4Ga3", "space_group": "P-4m2", "property": "relaxed structure and formation energy", "method": {"name": "r²SCAN", "program": "dft", "known_error": "On alloys and other crystals with few anions or none in our tests, it missed measured formation enthalpies by 0.05 eV per atom and volumes by 1.5% on average. Its competing phases and elements may have used any of our builds. Put on one zero, their energies agreed within 0.13 meV per atom in nine of ten, but about one magnetic run in fifty ended in another state."}, "notes": ["A learned potential took the relaxation's first steps, and DFT finished it. No distortion of lower symmetry was looked for, except any that an order of spins or orbitals brings, so the crystal may be unstable against one.", "The values with spin–orbit coupling rest on a further run, with no atom moved and the spins started along c. All the others leave it out.", "The hull is built from a list of measured and predicted phases of these elements, in the same method. Most of those were relaxed by a learned potential and then loosely by DFT, which in a few left the potential's cell as it was.", "In our tests the cohesive energies of 22 transition metals missed by 0.4 eV per atom on average, and a compound carries its elements' errors in proportion.", "The states at the Fermi level are averaged over about 0.1 eV.", "A label such as Pt1 counts that element's sites, in the structure's order.", "Our list of phases has no other structure of this formula, so none was compared."], "caution": "Some of these results are doubtful; see the notes after them.", "structure": {"cell": {"a": 4.068, "c": 11.109}, "sites": [["Y", "2g", 0, 0.5, 0.2578], ["Ti", "1a", 0, 0, 0], ["Pt", "1c", 0.5, 0.5, 0.5], ["Pt", "1d", 0, 0, 0.5], ["Pt", "2g", 0, 0.5, 0.8562], ["Ga", "1b", 0.5, 0.5, 0], ["Ga", "2g", 0, 0.5, 0.6341]], "relaxed_in": "r²SCAN", "before_relaxation": {"source": "a calculated one from the Alexandria database", "space_group": "P-4m2", "cell": {"a": 4.092, "c": 11.206}, "sites": [["Y", "2g", 0, 0.5, 0.2572], ["Ti", "1a", 0, 0, 0], ["Pt", "1c", 0.5, 0.5, 0.5], ["Pt", "1d", 0, 0, 0.5], ["Pt", "2g", 0, 0.5, 0.8561], ["Ga", "1b", 0.5, 0.5, 0], ["Ga", "2g", 0, 0.5, 0.6346]]}}, "values": {"formation_energy_eV_per_atom": -1.049, "energy_above_hull_meV_per_atom": 54, "cohesive_energy_eV_per_atom": 5.47, "band_gap_eV": 0.0, "states_at_fermi_level_per_eV_per_atom": 0.68, "unenhanced_sommerfeld_coefficient_mJ_per_K2_per_mol_of_atoms": 1.6, "density_g_per_cm3": 10.97, "volume_Å3_per_atom": 18.39, "magnetic_order": "ferromagnetic", "kind_of_order_is_decided_in_this_method": false, "net_moment_μB_per_formula_unit": 0.39, "formation_energy_with_spin_orbit_eV_per_atom": -1.041, "band_gap_with_spin_orbit_eV": 0.0, "dimensions_of_bonding": 3, "is_polar": false, "nearest_neighbours_Å": {"Pt–Ga": 2.47, "Ti–Pt": 2.59, "Y–Ga": 3.12}, "neighbours": {"Y": "6 Ga (4 at 3.12 and 2 at 3.51 Å), 8 Pt (4 at 3.14 and 4 at 3.37 Å) and 2 Ti at 3.51 Å", "Ti": "4 Pt at 2.59 Å, 4 Ga at 2.88 Å and 4 Y at 3.51 Å [distorted cuboctahedron]", "Pt1 and Pt2": "4 Ga at 2.52 Å, 4 Pt at 2.88 Å and 4 Y at 3.37 Å [distorted cuboctahedron]", "Pt3": "3 Ga (1 at 2.47 and 2 at 2.59 Å), 2 Ti at 2.59 Å and 4 Y at 3.14 Å", "Ga1": "4 Pt at 2.59 Å, 4 Ti at 2.88 Å and 4 Y at 3.51 Å [distorted cuboctahedron]", "Ga2": "5 Pt (1 at 2.47 and 4 at 2.52 Å) and 4 Y at 3.12 Å"}, "lowest_mixture_of_other_formulas": [{"formula": "Y4Pt7Ga6", "space_group": "Im-3m", "share_of_atoms": 0.392, "formation_energy_eV_per_atom": -1.127, "structure_is_from": "our own calculations"}, {"formula": "YPtGa", "space_group": "Pnma", "share_of_atoms": 0.323, "formation_energy_eV_per_atom": -1.203, "structure_is_from": "the Materials Project"}, {"formula": "TiPtGa", "space_group": "P-62c", "share_of_atoms": 0.162, "formation_energy_eV_per_atom": -0.909, "structure_is_by_analogy": true}, {"formula": "Ti3Pt5", "space_group": "Ibam", "share_of_atoms": 0.123, "formation_energy_eV_per_atom": -1.021, "structure_is_from": "the Materials Project"}], "energy_above_that_mixture_meV_per_atom": 54}, "notes_on_the_results": {"notes": ["The formation energy is relative to hcp Y (ferromagnetic in r²SCAN, unlike the real metal; the moments lower that metal by about 40 meV per Y atom), ω-Ti (lower in r²SCAN than its usual form), fcc Pt and α-Ga.", "The magnetic order is undecided, since the lowest states are too close to rank with confidence. DFT often gives a metal weak moments that the real one lacks, so this one's may not be real.", "Its states at the Fermi level have no value with spin–orbit coupling, since the ground state and the further runs with it and without it don't all have the same net moment, which may or may not be the coupling's doing.", "Spin–orbit coupling takes its largest spin moment from 0.30 to 0.19 μB."]}, "run_times": {"relaxation_and_ground_state": ["The learned potential PET-MAD, first guess at the structure, which DFT may not use (10 atoms): 12 s on 4 vCPUs (AMD EPYC).", "r²SCAN single point, 6 runs (10 atoms): from 11 s (196 k-points, light settings) to 30 s (196 k-points, spin-polarised, light settings) on 4 vCPUs (AMD EPYC), summing to 2.3 min.", "r²SCAN single point, 8 runs (spin-polarised): from 17 s (10 atoms, 486 k-points) to 75 s (20 atoms, 128 k-points, light settings) on 16 vCPUs (AMD EPYC), summing to 5.6 min.", "r²SCAN relaxation (10 atoms, 196 k-points, spin-polarised, 5 steps): 22 s on 16 vCPUs (AMD EPYC).", "r²SCAN single point with band energies (10 atoms, 576 k-points, bands at 126 k-points, spin-polarised): 24 s on 16 vCPUs (AMD EPYC).", "r²SCAN single point with density of states (10 atoms, 147 k-points, 1,176-point k-mesh for the density of states, spin-polarised): 19 s on 16 vCPUs (AMD EPYC).", "r²SCAN+SOC single point with density of states (10 atoms, 147 k-points, 1,176-point k-mesh for the density of states): 57 s on 16 vCPUs (AMD EPYC).", "Together these used 2.2 vCPU-hours."]}}